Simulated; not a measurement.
{"formula": "Au4Bi3Sb", "space_group": "Pm-3m", "property": "optical response and colour of a metal", "method": {"name": "r²SCAN+rVV10", "program": "dft", "known_error": "In our tests on 21 metals, its reflectance near 633 nm missed the measured one by 4 percentage points in the median, but by 19 to 28 in copper, TiN and AuAl₂, and in an earlier test by 38 in VN."}, "notes": ["The spectrum is that of independent particles, without local fields or spin–orbit coupling. The free electrons' damping isn't calculated, but taken as 0.1 eV. The transitions between bands are smeared by 0.1 eV, and their lifetimes, which would smooth peaks and dips, are left out.", "A reflectance is a flat surface's at normal incidence, and the colour is that of its mirror reflection in daylight. They and ε are means over polarisations. The film is free-standing and has that mean ε, and the sunlight is AM1.5G. The sphere is far smaller than the wavelength, and a value for a range is a mean over photon energy. The dip is the lowest clear local minimum from 390 to 750 nm, and its place is only rough.", "r²SCAN+rVV10 puts the filled d bands of Au too high, so any transitions from them begin too low, in a true metal by some tenths of an eV.", "The lowest plasmon is taken as the first energy at which ε₁ rises through zero with an ε₂ under 2, or under 5 if that zero is sharp. The strongest peak of energy loss can lie far higher. Over 8 eV ε₁ often grazes zero, so the plasmon can be many eV wide, and another zero could have counted. Its energy hasn't been tested against measurement."], "values": {"unscreened_plasma_energy_of_free_electrons_eV": 9.28, "lowest_plasmon_eV": 9.44, "interband_onset_eV": null, "reflectance_percent": {"450 nm": 83, "550 nm": 80, "633 nm": 75, "650 nm": 75}, "permittivity_at_633_nm": {"ε1": -22, "ε2": 28}, "dip_in_reflectance": {"wavelength_nm": 650, "reflectance_percent": 75}, "interband_ε2": {"0.5 eV": 71, "0.75 eV": 21, "1 eV": 13, "1.25 eV": 21, "1.5 eV": 26, "2 eV": 27, "3 eV": 6.7, "5 eV": 3.4}, "plasmonic_quality_−ε1/ε2_at_633_nm": 0.81, "colour_CIELAB": {"L*": 92, "a*": -2, "b*": -3, "C*": 3}, "sunlight_absorbed_by_an_opaque_piece_percent": 17, "daylight_through_a_10_nm_film_percent": 13, "absorption_of_a_small_sphere_in_water_um2_per_um3": {"400 to 700 nm": 6.9, "700 to 1350 nm": 2.2}, "mean_interband_ε2_from_800_to_2500_nm": 26}, "structure": {"cell": {"a": 5.807}, "sites": [["Au", "1a", 0, 0, 0], ["Au", "3c", 0, 0.5, 0.5], ["Bi", "3d", 0.5, 0, 0], ["Sb", "1b", 0.5, 0.5, 0.5]], "relaxed_in": "r²SCAN+rVV10", "starting_structure": "a calculated one from the Alexandria database"}, "ground_state": {"method": "r²SCAN+rVV10", "program": "dft", "energy_above_hull_meV_per_atom": 44, "magnetic_order": "none"}, "notes_on_the_results": {"notes": ["With the transitions between bands, the lowest plasmon lies at 9.44 eV, where the mean ε₁ rises through zero and ε₂, with the free electrons' part, is 1.4.", "Up to 8 eV, the mean ε₂ of the transitions between bands has local peaks of 27 at 2.0 eV and 3.5 at 4.7 eV. It is already over 1 at 0.3 eV, the lowest energy that is looked at, so no onset is given. A clear window, in which it stays under 1 just above the plasmon, is looked for only where the plasmon lies under 5 eV.", "The absorption of a small sphere of it in water has no strong, clear peak between 0.5 and 5 eV, but rises to 155 μm² per μm³ by 5 eV. The sphere's plasmon needs ε₁ near −3.5 and a small ε₂."]}, "run_times": {"this_property": ["r²SCAN+rVV10 single point with independent-particle optics (8 atoms, 500 k-points, 127 bands, k·p interpolation between the k-points): 56 s on 4 vCPUs (AMD EPYC)."]}}